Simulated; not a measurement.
{"subject": "Diffusion of one In adatom on Ir(110)", "series": ["Adatoms on Ir(110), in which the adatom changes", "In adatoms on metals' fcc (110) faces, in which the substrate's metal changes"], "substrate": "The cell has Ir₈₄ and one adatom, in 10.83 × 11.49 Å at 90°, and is 23.6 Å high. It was cut from the fcc crystal (a = 3.830 Å in PBEsol), with close-packed rows along x, and its lowest 36 atoms are held. The clean slab was relaxed in each semilocal method, also from one random shake, which found nothing lower by over 0.02 eV. No other reconstruction was tried, whatever the real face does.", "method": {"PBEsol": "Plane-wave PAW in the DFT code, with a cutoff of 420 eV (the middle of a smooth one), 3 × 3 k-points centred on Γ, Gaussian smearing of 0.15 eV extrapolated to zero, and a dipole correction. Sites and saddles were run without spin, unless a test of each found a lower magnetic state. Each site and saddle is converged to 0.03 eV/Å on DFT's own forces, and each saddle's DFT curvature along its path is negative or nearly zero, unless a doubt says otherwise. Forces had an SCF tolerance of 1e-6 eV an atom, which is looser than the default. Each energy had the default, and the program's search for lower electronic states. In a magnetic slab that search keeps the order of the slab's moments.", "r²SCAN+rVV10": "Converged in the same way at its own lattice constant (+0.1%), with a cutoff of 570 eV. Its points began at PBEsol's, and it had no search of its own for other sites or paths.", "RPBE": "Converged in the same way at its own lattice constant (+1.5%), with a cutoff of 420 eV. Its points began at PBEsol's, and it had no search of its own for other sites or paths.", "search": "The learned potential PET-MAD-S v1.6.0, corrected to this case's 22 PBEsol points, proposed the structures. From 9 unlike places it found 1 site and traced 2 paths between sites, and 2 exchanges with one surface atom, of which DFT followed the lowest if it came within about 0.6 eV of the hops. Every energy here is DFT's, but which sites a saddle joins, and the stability of each point in other directions, rest on that corrected potential.", "left_out": "The energies have no zero-point or thermal part, and no spin–orbit coupling. The cell is neutral, and the surface has no defects but those named."}, "known_errors": ["Against 87 measured barriers on flat faces, mostly of metals, r²SCAN+rVV10's median error is 26% (0.08 eV), more often too high than too low, which misses our mark of 20%. Between cases that share an adatom or a substrate and differ by over 0.1 eV, it has the right order in 169 of 186 pairs, with a mean error of 47% of the mean difference. The measurements have errors too, and those of different laboratories sometimes differ severalfold. On the 67 that all three have, the median errors are 25% in r²SCAN+rVV10, 26% in PBEsol and 19% in RPBE.", "Against 26 measured adsorption energies of metal atoms, nearly all on metals, r²SCAN+rVV10's median error is 26% (0.53 eV; always guessing the measured median gives 15%), and it binds too strongly in 21. That misses our mark of 10%.", "A harder search from other starts, begun on another potential, was made for 24 random cases of this sort. It changed none of 31 barriers by over 0.03 eV, and 2 more had a value in only one of the searches. Rearranged structures are only met by chance, and it met one over 0.1 eV below the usual search's lowest in 1 of those cases. In one its lowest site was 1.6 eV (20%) higher.", "In 15 random cases on flat metals, two more layers with a finer k-mesh and more vacuum changed barriers by a mean of 0.01 eV (2% of their mean size) and at most 0.03 eV, and adsorption energies by a mean of 0.04 eV (1% or less of their mean size) and at most 0.14 eV. In 1 case the larger cell gave no barrier. In one more the two cells' lowest sites were unlike structures, 2.8 eV apart.", "In 11 random cases on flat metals, a wider cell changed barriers by a mean of 0.01 eV (3% of their mean size) and at most 0.07 eV, and adsorption energies by a mean of 0.04 eV (1% of their mean size) and at most 0.11 eV. In one more the two cells' lowest sites were unlike structures, 1.1 eV apart."], "meanings": "An adsorption energy is from the clean slab and the free atom, and is negative where the atom binds. A barrier for hopping is the highest saddle on the lowest route that was found from the adatom's lowest site to a copy of it, less that site's energy. A structure counts as rearranged, and not as a site, if an atom of the slab has left its place, or if the adatom lies over 2 Å below where it would touch the slab from above (by covalent radii). In an exchange the adatom takes a surface atom's place, and that atom becomes the adatom. Its barrier also counts from the lowest site.", "doubts": ["Some of these results are doubtful; see the notes after them."], "energies_eV": {"barrier for hopping, in the easiest direction": {"PBEsol": 0.344, "r²SCAN+rVV10": 0.338, "RPBE": 0.241}, "barrier for hopping, in any other direction": {"PBEsol": 0.993, "r²SCAN+rVV10": 0.976, "RPBE": 0.696}, "barrier for exchange with a surface atom": {"PBEsol": 1.239, "r²SCAN+rVV10": 1.123, "RPBE": 1.063}, "adsorption energy": {"PBEsol": -4.51, "r²SCAN+rVV10": -4.535, "RPBE": -3.477}}, "agreement_between_methods": ["The barrier for hopping spans 0.103 eV among these 3 methods, or 33% of their mean size.", "The adsorption energy spans 1.058 eV among these 3 methods, or 25% of their mean size.", "Of the easiest hop and exchange, the easiest hop is lower in PBEsol, r²SCAN+rVV10 and RPBE.", "They agree on the sign of each energy that more than one of them gives."], "rates_per_second": {"about": "At 25, 100, 250 and 400 °C, for crossing one copy of that saddle from the site that its barrier counts from, by transition-state theory with no tunnelling or recrossing. Every method takes PBEsol's prefactors, which treat the adatom alone, on a held slab, as a quantum harmonic oscillator. The prefactors haven't been checked against measurements, and an error of 0.1 eV in a barrier changes a rate 49-fold at 25 °C and 5.6-fold at 400 °C.", "hopping, in the easiest direction": {"prefactor": "1.7e12, 1.7e12, 1.7e12, 1.7e12 (from vibrations of 1.9, 3.3 and 3.8 THz at the site, and 3.6 and 4.1 THz across the saddle)", "PBEsol": "2.5e6, 3.7e7, 8.1e8, 4.4e9", "r²SCAN+rVV10": "3.2e6, 4.5e7, 9.2e8, 4.9e9", "RPBE": "1.4e8, 9.2e8, 7.9e9, 2.6e10", "fastest_over_slowest": "55, 25, 9.8, 5.9"}, "hopping, in any other direction": {"prefactor": "2.8e12, 2.8e12, 2.8e12, 2.8e12 (from vibrations of 1.9, 3.3 and 3.8 THz at the site, and 2.2 and 4.0 THz across the saddle)", "PBEsol": "4.7e-5, 1.1e-1, 7.7e2, 1.0e5", "r²SCAN+rVV10": "9.0e-5, 1.9e-1, 1.1e3, 1.4e5", "RPBE": "4.9e0, 1.1e3, 5.6e5, 1.7e7", "fastest_over_slowest": "1.0e5, 1.0e4, 7.3e2, 1.7e2"}, "exchange with a surface atom": {"prefactor": "1.7e12, 1.7e12, 1.7e12, 1.7e12 (assumed to be that for hopping in the easiest direction, so these rates may be tenfold off or more)", "PBEsol": "1.9e-9, 3.1e-5, 1.9e0, 8.8e2", "r²SCAN+rVV10": "1.7e-7, 1.1e-3, 2.5e1, 6.5e3", "RPBE": "1.8e-6, 7.3e-3, 9.5e1, 1.8e4", "fastest_over_slowest": "9.4e2, 2.4e2, 50, 21"}}, "routes_in_PBEsol": {"barrier for hopping, in the easiest direction": "The route runs along the close-packed rows. On the corrected potential the route has 1 move, of 2.7 Å, and advances by (-2.7, 0.0) Å.", "barrier for hopping, in any other direction": "The route runs across the close-packed rows. On the corrected potential the route has 1 move, of 3.8 Å, and advances by (0.0, -3.8) Å.", "barrier for exchange with a surface atom": "On the corrected potential the Ir atom that is pushed out ends 4.8 Å from where the adatom was, across the close-packed rows."}, "sites_and_saddles_in_PBEsol": {"lowest site": {"place": "a hollow of the trough", "nearest_neighbours_A": "1 Ir at 2.80, 4 Ir at 2.81", "height_over_the_clean_slab's_outermost_atom_A": 1.56, "most_displaced_atom_of_the_slab": "Ir, by 0.07 Å", "adatom's_Bader_charge_e": 0.51, "adatom's_Hirshfeld_moment_muB": 0.0, "change_in_the_work_function_eV": -0.14, "atoms_around_the_adatom_A": "In 0.00 0.00 0.00; Ir 0.00 0.00 -2.80; Ir 1.36 1.93 -1.52; Ir 1.36 -1.93 -1.52; Ir -1.36 1.93 -1.52; Ir -1.36 -1.93 -1.52; Ir 2.72 0.00 -2.72; Ir -2.72 0.00 -2.73"}, "saddle of the hop in the easiest direction": {"energy_over_the_lowest_site_eV": 0.344, "place": "a long bridge, in the trough", "nearest_neighbours_A": "2 Ir at 2.62", "height_over_the_clean_slab's_outermost_atom_A": 1.72, "most_displaced_atom_of_the_slab": "Ir, by 0.09 Å", "adatom's_Bader_charge_e": 0.55, "adatom's_Hirshfeld_moment_muB": 0.0, "change_in_the_work_function_eV": -0.22, "adatom's_rough_share_of_the_motion_along_the_path": 0.99, "atoms_around_the_adatom_A": "In 0.00 0.00 0.00; Ir 0.00 2.01 -1.69; Ir 0.00 -2.01 -1.69; Ir -1.35 0.00 -2.87; Ir 1.35 0.00 -2.87; Ir 2.72 -1.93 -1.70; Ir 2.72 1.93 -1.70; Ir -2.72 1.93 -1.70; Ir -2.72 -1.93 -1.70"}, "saddle of the hop in another direction": {"energy_over_the_lowest_site_eV": 0.993, "place": "a short bridge, on a row", "nearest_neighbours_A": "2 Ir at 2.67", "height_over_the_clean_slab's_outermost_atom_A": 2.3, "most_displaced_atom_of_the_slab": "Ir, by 0.07 Å", "adatom's_Bader_charge_e": 0.49, "adatom's_Hirshfeld_moment_muB": 0.0, "change_in_the_work_function_eV": -0.38, "adatom's_rough_share_of_the_motion_along_the_path": 0.99, "atoms_around_the_adatom_A": "In 0.00 0.00 0.00; Ir 1.42 0.00 -2.26; Ir -1.42 0.00 -2.26; Ir 0.00 1.90 -3.48; Ir 0.00 -1.91 -3.48; Ir 1.35 3.82 -2.29; Ir -1.35 3.82 -2.29; Ir 1.35 -3.83 -2.29; Ir -1.35 -3.83 -2.29; Ir -4.07 0.00 -2.30; Ir 4.07 0.00 -2.30"}, "saddle of the exchange": {"energy_over_the_lowest_site_eV": 1.239, "nearest_neighbours_A": "1 Ir at 2.63, 1 Ir at 2.76, 1 Ir at 2.77, 1 Ir at 2.85, 1 Ir at 3.10", "height_over_the_clean_slab's_outermost_atom_A": 1.11, "most_displaced_atom_of_the_slab": "Ir, by 1.57 Å, with its neighbours 1 Ir at 2.47, 1 In at 2.63, 1 Ir at 2.64, 1 Ir at 2.66, 1 Ir at 2.71 Å", "adatom's_Bader_charge_e": 0.59, "adatom's_Hirshfeld_moment_muB": 0.0, "change_in_the_work_function_eV": -0.09, "adatom's_rough_share_of_the_motion_along_the_path": 0.2, "atoms_around_the_adatom_A": "In 0.00 0.00 0.00; Ir -0.45 -2.58 -0.29; Ir -0.11 2.53 -1.08; Ir 1.28 0.64 -2.37; Ir -1.49 0.62 -2.35; Ir 2.61 -1.27 -1.08; Ir -2.73 -1.34 -1.07; Ir 2.60 2.55 -1.10; Ir -0.12 -1.27 -3.71; Ir -2.82 2.55 -1.10; Ir 1.21 -3.15 -2.29"}, "end of the exchange": {"nearest_neighbours_A": "1 Ir at 2.73, 1 Ir at 2.74, 1 Ir at 2.85, 2 Ir at 2.94, 1 Ir at 2.95, 1 Ir at 3.08, 1 Ir at 3.17", "height_over_the_clean_slab's_outermost_atom_A": 0.58, "most_displaced_atom_of_the_slab": "Ir, by 2.81 Å, with its neighbours 1 Ir at 2.48, 1 Ir at 2.51, 1 Ir at 2.54, 1 In at 2.73, 1 Ir at 2.77 Å", "place": "in the place of the atom that it pushed out", "adatom's_Bader_charge_e": 0.7, "adatom's_Hirshfeld_moment_muB": 0.0, "change_in_the_work_function_eV": -0.12, "atoms_around_the_adatom_A": "In 0.00 0.00 0.00; Ir -1.76 -1.97 0.69; Ir 2.68 -0.06 -0.57; Ir 1.24 1.84 -1.78; Ir -1.49 1.82 -1.76; Ir -2.90 -0.12 -0.51; Ir 1.25 -1.97 -1.81; Ir -1.48 -1.97 -1.83; Ir -0.13 -0.07 -3.17; Ir -0.14 3.76 -0.59; Ir -0.13 -3.84 -0.54; Ir 2.57 -0.07 -3.18"}}, "clean_surface": {"work_function_eV": {"PBEsol": 5.07, "r²SCAN+rVV10": 5.05, "RPBE": 4.83}, "top_layer's_d_band_centre_from_the_Fermi_level_eV": {"PBEsol": {"Ir": -2.09}}, "largest_Hirshfeld_moment_of_an_atom_muB": {"PBEsol": 0.0, "r²SCAN+rVV10": 0.41, "RPBE": 0.0}}, "free_atom": {"moment_muB": {"PBEsol": 1.0, "r²SCAN+rVV10": 1.0, "RPBE": 1.0}}, "notes_on_the_results": {"doubts": ["For the lowest site, saddle of the hop in the easiest direction, saddle of the hop in another direction, saddle of the exchange and clean slab, the program warned in r²SCAN+rVV10 that it couldn't confirm the electronic state as the lowest.", "The clean slab is magnetic in r²SCAN+rVV10 (up to 0.41 μB on an atom), but not in PBEsol and RPBE. That magnetism may be an error of the functional, which its values then carry."]}, "run_times": ["r²SCAN+rVV10 relaxation of a bulk metal in the DFT code (1 atoms): 12 s on 8 vCPUs (AMD EPYC).", "r²SCAN+rVV10 relaxation of a clean slab (84 atoms): 2,723 s on 16 vCPUs (AMD EPYC).", "PBEsol relaxation of a bulk metal in the DFT code (1 atoms): 8 s on 8 vCPUs (AMD EPYC).", "PBEsol relaxation of a clean slab, 2 runs (84 atoms): 101 to 340 s each on 16 vCPUs (AMD EPYC).", "search for sites and paths on the learned potential PET-MAD-S v1.6.0 (85 atoms): 253 s on 8 vCPUs (AMD EPYC).", "PBEsol single points that steer the search in the DFT code, 4 runs (85 atoms): 9 to 27 s each on one H100.", "search for sites and paths on the learned potential PET-MAD-S v1.6.0, corrected to the DFT points so far, 3 runs (85 atoms): 154 to 412 s each on 8 vCPUs (AMD EPYC, Intel Xeon).", "PBEsol points that settle a minimum, and its search for lower states, in the DFT code, 2 runs (85 atoms): 36 to 38 s each on one H100.", "PBEsol points that settle a saddle, and its search for lower states, in the DFT code, 3 runs (85 atoms): 36 to 49 s each on one H100.", "PBEsol single point of a clean slab, with the search for lower states, in the DFT code (84 atoms): 331 s on 16 vCPUs (AMD EPYC).", "PBEsol states of a free atom in the DFT code (1 atoms): 49 s on 8 vCPUs (AMD EPYC).", "PBEsol single points for the adatom's vibrations in the DFT code, 3 runs (85 atoms): 21 to 34 s each on one H100.", "r²SCAN+rVV10 single point of a clean slab, with the search for lower states, in the DFT code (84 atoms): 2,561 s on 16 vCPUs (AMD EPYC).", "r²SCAN+rVV10 states of a free atom in the DFT code (1 atoms): 224 s on 8 vCPUs (AMD EPYC).", "r²SCAN+rVV10 points that settle a minimum, and its search for lower states, in the DFT code (85 atoms): 100 s on one H100.", "r²SCAN+rVV10 points that settle a saddle, and its search for lower states, in the DFT code, 3 runs (85 atoms): 108 to 115 s each on one H100.", "RPBE relaxation of a bulk metal in the DFT code (1 atoms): 9 s on 8 vCPUs (AMD EPYC).", "RPBE relaxation of a clean slab, 2 runs (84 atoms): 121 to 388 s each on 16 vCPUs (AMD EPYC).", "RPBE single point of a clean slab, with the search for lower states, in the DFT code (84 atoms): 353 s on 16 vCPUs (AMD EPYC).", "RPBE states of a free atom in the DFT code (1 atoms): 86 s on 8 vCPUs (AMD EPYC).", "RPBE points that settle a minimum, and its search for lower states, in the DFT code (85 atoms): 53 s on one H100.", "RPBE points that settle a saddle, and its search for lower states, in the DFT code, 3 runs (85 atoms): 43 to 49 s each on one H100."]}